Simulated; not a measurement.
{"formula": "TlFe2SnCl8", "space_group": "P1", "property": "refractive index and optical absorption", "method": {"name": "r²SCAN+U+rVV10 by independent particles, moved to HSE06's gap, without excitons, local fields, phonons or spin–orbit coupling", "program": "dft", "known_error": "We have no test on magnets, and in our tests on 54 other crystals with direct gaps over 1.2 eV, it missed the refractive index measured below the gap by 3% on average."}, "notes": ["In a magnet one shift for all transitions is crude, and those within an ion's own shell, which colour many such crystals, are missing. If p, d or f levels of Tl form a band edge, spin–orbit coupling mixes them, which can brighten a weak or forbidden transition, though not one that parity forbids, and can shrink the spread between polarisations.", "The onsets share the error of HSE06's gap. In our tests on 44 magnetic insulators of 3d metals, HSE06 missed the measured gap, mostly an edge of absorption, by 0.7 eV on average, and was usually too wide.", "Coordinates of k are in the reciprocal axes of the conventional cell.", "The remaining notes are on the crystal's structure and ground state.", "In our tests on five chlorides and bromides, the gap in r²SCAN with a U was up to 1.5 eV too narrow.", "r²SCAN+U+rVV10 can choose the wrong magnetic order, or give one to a crystal that really has none.", "With a U, an order of the d orbitals can distort a crystal far more than it really does."], "caution": "The crystal's structure or ground state is in some doubt; see the notes after the results.", "structure": {"cell": {"a": 6.649, "b": 6.72, "c": 8.66, "alpha": 87.69, "beta": 76.4, "gamma": 64.82}, "sites": [["Tl", "1a", 0, 0, 0], ["Fe", "1a", 0.3427, 0.9215, 0.3993], ["Fe", "1a", 0.4368, 0.2643, 0.7913], ["Sn", "1a", 0.9937, 0.5834, 0.4755], ["Cl", "1a", 0.0604, 0.2259, 0.3119], ["Cl", "1a", 0.0903, 0.475, 0.9271], ["Cl", "1a", 0.1868, 0.8326, 0.6404], ["Cl", "1a", 0.2896, 0.6395, 0.2521], ["Cl", "1a", 0.4244, 0.2285, 0.5352], ["Cl", "1a", 0.5475, 0.9405, 0.8933], ["Cl", "1a", 0.6892, 0.3906, 0.7936], ["Cl", "1a", 0.7237, 0.7881, 0.268]], "relaxed_in": "r²SCAN+U+rVV10 (U = 2.5 eV on Fe)", "starting_structure": "a calculated one from the Alexandria database"}, "values": {"refractive_index_at_long_wavelengths": 1.92, "electronic_permittivity": 3.7, "refractive_index_at_589_nm": 2.01, "refractive_index_at_589_nm_by_polarisation": {"at 58° from c": 1.97, "at 42° from c": 2.0, "at 19° from a": 2.04}, "birefringence_at_long_wavelengths": 0.051, "birefringence_at_589_nm": 0.069, "abbe_number": null, "onset_of_direct_absorption_at_1_per_μm_eV": 2.74, "onset_above_band_gap_eV": 0.79, "onset_of_direct_absorption_at_10_per_μm_eV": 3.82, "direct_absorption_at_589_nm_per_μm": 0, "efficiency_of_an_ideal_solar_cell_0.5_μm_thick_by_direct_absorption_percent": 5.3}, "ground_state": {"method": "r²SCAN+U+rVV10", "program": "dft", "energy_above_hull_meV_per_atom": 109, "magnetic_order": "ferrimagnetic", "kind_of_order_is_decided_in_this_method": false}, "notes_on_the_results": {"notes": ["Every transition is moved up by 0.67 eV, which makes the least direct gap 2.67 eV, as in HSE06. The band gap in HSE06 is 1.95 eV, and without a phonon or the flip of a spin nothing is absorbed between the two.", "The transition across r²SCAN+U+rVV10's least direct gap, at the zone-boundary point k = (0.5, 0, 0), is weak: its Kane energy 2|p|²/m is 0.03 eV, as a mean over polarisations. The first transition at that point whose mean Kane energy is 1 eV or more lies 2.58 eV higher.", "Some polarisation reaches 1 per μm at 2.70 eV, and at 2.90 eV all of them do, a spread of 0.20 eV. The first polarisation lies at 53° from c and the last at 48° from b, 67° apart.", "Up to 10 eV, the mean ε₂, smoothed by 0.1 eV, has peaks of 0.56 at 2.9 eV, 1.5 at 4.0 eV and 4.2 at 7.4 eV.", "The mean index rises by 0.0908 from 656 to 486 nm, for an Abbe number of 11.1, which doesn't count, since the crystal absorbs at or near those wavelengths.", "Sunlight (AM1.5G) offers 15.7 mA/cm² above the band gap of 1.95 eV, of which a film 500 nm thick on a mirror, with no reflection at its front, absorbs 3.6 by direct transitions. With only the radiative loss of a perfect absorber with that gap, a film's efficiency would be 5.3%.", "The remaining notes are on the crystal's structure and ground state.", "The crystal's relaxation moved far from the starting structure.", "The crystal's relaxation began in space group C2/m with 12 atoms in the primitive cell, and didn't keep that symmetry.", "The magnetic order is undecided, since the order that was lowest in rougher runs has no final run on this structure.", "The pattern of the opposed spins is in doubt, since the order that was lowest in rougher runs seems to lack a change of structure by which the ground state gained.", "Against the structure on which the magnetic orders were first compared, the lowest one's relaxation shifts atoms by up to 0.92 Å."]}, "run_times": {"this_property": ["HSE06 single point with band energies (12 atoms, 24 k-points, bands at 5 k-points, spin-polarised): 2.4 min on 16 vCPUs (Intel Xeon).", "r²SCAN+U+rVV10 single point with independent-particle optics (12 atoms, 140 k-points, 70-point k-mesh for the optics, 129 bands, k·p interpolation between the k-points, spin-polarised): 2.5 min on 16 vCPUs (Intel Xeon).", "r²SCAN+U+rVV10 single point with independent-particle optics (12 atoms, 140 k-points, 1 k-point for the optics, 33 empty bands, spin-polarised): 3.4 min on 16 vCPUs (Intel Xeon).", "Together these used 2.2 vCPU-hours."]}}